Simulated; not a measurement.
{"formula": "Ba2Au4Sn3Sb", "space_group": "P-4m2", "property": "electric field gradients and quadrupole couplings", "method": {"name": "r²SCAN", "program": "dft", "known_error": "These runs use's own PAW data, which differ from the ground state's."}, "notes": ["The gradients are for atoms at rest. Vzz is the tensor's principal value of largest size. A coupling is the size of eQVzz/h, for the isotope's tabulated quadrupole moment Q (Stone, IAEA, INDC(NDS)-0833, 2021). A site's number counts its element's sites in the structure's order.", "Spin–orbit coupling is left out, which can move the gradients at and beside Au, Sn and Sb. In our tests it moved some heavy elements' by next to nothing, and Bi's in Bi₂Se₃ by over half."], "caution": "Some of these results are doubtful; see the notes after them.", "structure": {"cell": {"a": 4.879, "c": 11.147}, "sites": [["Ba", "2g", 0, 0.5, 0.2428], ["Au", "1a", 0, 0, 0], ["Au", "1b", 0.5, 0.5, 0], ["Au", "2g", 0, 0.5, 0.6313], ["Sn", "1c", 0.5, 0.5, 0.5], ["Sn", "2g", 0, 0.5, 0.8771], ["Sb", "1d", 0, 0, 0.5]], "relaxed_in": "r²SCAN", "starting_structure": "a calculated one from the Alexandria database"}, "values": {"sites": {"Ba": {"Vzz_1e21_V_per_m2": 1.89, "asymmetry": 0.62, "isotope": "137Ba", "quadrupole_coupling_size_MHz": 10.8, "highest_NQR_line_MHz": 5.72}, "Au1": {"Vzz_1e21_V_per_m2": -6.03, "asymmetry": 0.0, "Vzz_axis": "along c", "isotope": "197Au", "quadrupole_coupling_size_MHz": 79.8, "highest_NQR_line_MHz": 39.9}, "Au2": {"Vzz_1e21_V_per_m2": -6.76, "asymmetry": 0.0, "Vzz_axis": "along c", "isotope": "197Au", "quadrupole_coupling_size_MHz": 89.4, "highest_NQR_line_MHz": 44.7}, "Au3": {"Vzz_1e21_V_per_m2": -4.27, "asymmetry": 0.3, "Vzz_axis": "along c (towards a neighbouring Sn)", "isotope": "197Au", "quadrupole_coupling_size_MHz": 56.4, "highest_NQR_line_MHz": 28.6}, "Sn1": {"Vzz_1e21_V_per_m2": -17.6, "asymmetry": 0.0}, "Sn2": {"Vzz_1e21_V_per_m2": -1.64, "asymmetry": 0.86}, "Sb": {"Vzz_1e21_V_per_m2": -15.7, "asymmetry": 0.0, "isotope": "121Sb", "quadrupole_coupling_size_MHz": 206, "highest_NQR_line_MHz": 61.7}}}, "ground_state": {"method": "r²SCAN", "program": "dft", "energy_above_hull_meV_per_atom": 29, "magnetic_order": "none"}, "notes_on_the_results": {"notes": ["At Au1, a coarser mesh of k-points changes the gradient by 5%.", "At Au2, a coarser mesh of k-points changes the gradient by 13%.", "By Löwdin's projections in the DFT code, Au1's d orbitals hold 9.66 electrons, and dxy + dx²−y² − (dxz + dyz)/2 − dz² is 0.00, with z along the axis of Vzz; Au2's d orbitals hold 9.66 electrons, and dxy + dx²−y² − (dxz + dyz)/2 − dz² is 0.00, with z along the axis of Vzz; Au3's d orbitals hold 9.63 electrons, and dxy + dx²−y² − (dxz + dyz)/2 − dz² is 0.00, with z along the axis of Vzz. These counts move charge from anions to cations, so they compare only between sites with like neighbours, and to about 0.03 electron. A positive imbalance makes Vzz more positive, but uneven p orbitals, which aren't counted, often outweigh it.", "The gradient at Au1, Au2 and Au3 is less sure than the known error says. Those of linear gold(I) were 11 to 38% too small, and those of square-planar gold(III) up to 1.9 mm/s off, most of all where the measured one is near zero.", "At Ba, Sn1, Sn2 and Sb, a coarser mesh of k-points may change the gradient by up to a quarter, or by 0.04 × 10²¹ V/m² where it is small.", "Where the asymmetry is near 1, Vzz's sign and axis say little."]}, "run_times": {"this_property": ["r²SCAN single point with electric field gradients (10 atoms, 1,440 k-points): 3.6 min on 4 vCPUs (Intel Xeon).", "r²SCAN single point with electric field gradients on a coarser k-mesh as a check (10 atoms, 648 k-points): 77 s on 4 vCPUs (Intel Xeon).", "r²SCAN single point (10 atoms, 300 k-points): 50 s on 4 vCPUs (AMD EPYC).", "Together these used 23 vCPU-minutes."]}}